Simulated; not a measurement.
{"formula": "Cs2KAlSb2", "space_group": "Ibam", "property": "refractive index and optical absorption", "method": {"name": "r²SCAN+rVV10 by independent particles, moved to HSE06's gap, without excitons, local fields, phonons or spin–orbit coupling", "program": "dft", "known_error": "In our tests on 54 crystals with direct gaps over 1.2 eV, it missed the refractive index measured below the gap by 3% on average, while Abbe numbers were about a quarter too high, and absorption near the edge was often only half the measured."}, "notes": ["If p, d or f levels of Sb form a band edge, spin–orbit coupling mixes them, which can brighten a weak or forbidden transition, though not one that parity forbids.", "The onsets share the error of HSE06's gap. In our tests on 150 semiconductors to which it gave 1 to 4 eV, HSE06 missed the measured gap by 0.3 eV on average, and was up to about 1 eV too narrow in ionic ones.", "The remaining notes are on the crystal's structure and ground state.", "The gap in r²SCAN+rVV10 is typically 20 to 30% too narrow, by our tests."], "caution": "Some of these results are doubtful; see the notes after them.", "structure": {"cell": {"a": 7.977, "b": 16.499, "c": 7.288}, "sites": [["Cs", "8j", 0.2525, 0.3278, 0], ["K", "4a", 0, 0, 0.25], ["Al", "4b", 0.5, 0, 0.25], ["Sb", "8j", 0.1839, 0.589, 0]], "relaxed_in": "r²SCAN+rVV10", "starting_structure": "a calculated one from the Open Quantum Materials Database"}, "values": {"refractive_index_at_long_wavelengths": 2.62, "electronic_permittivity": 6.86, "refractive_index_at_589_nm": 3.31, "refractive_index_at_589_nm_by_polarisation": {"along a": 3.32, "along b": 3.22, "along c": 3.38}, "birefringence_at_long_wavelengths": 0.143, "birefringence_at_589_nm": 0.168, "abbe_number": null, "onset_of_direct_absorption_at_1_per_μm_eV": 1.96, "onset_above_band_gap_eV": 0.28, "onset_of_direct_absorption_at_10_per_μm_eV": 2.25, "direct_absorption_at_589_nm_per_μm": 5.8, "efficiency_of_an_ideal_solar_cell_0.5_μm_thick_by_direct_absorption_percent": 19.9}, "ground_state": {"method": "r²SCAN+rVV10", "program": "dft", "energy_above_hull_meV_per_atom": 0, "magnetic_order": "none"}, "notes_on_the_results": {"notes": ["Every transition is moved up by 0.28 eV, which makes the least direct gap 1.72 eV, as in HSE06. The band gap in HSE06 is 1.67 eV, and without phonons nothing is absorbed between the two.", "The transition across r²SCAN+rVV10's least direct gap, at Γ, is forbidden or nearly so: its Kane energy 2|p|²/m is under 0.01 eV. The first transition at that point whose mean Kane energy is 1 eV or more lies 0.22 eV higher.", "The polarisations' onsets lie close together: their spread, from where one reaches 1 per μm to where all do, is 0.03 eV.", "Up to 9 eV, the mean ε₂, smoothed by 0.1 eV, has peaks of 11 at 3.3 eV and 13 at 4.1 eV.", "Light of 589 nm lies above the direct gap, so the index there is the real part of a complex one, which we haven't tested and which can change fast with the wavelength. The mean index rises by 0.3512 from 656 to 486 nm, for an Abbe number of 6.6, which doesn't count, since the crystal absorbs at or near those wavelengths.", "Sunlight (AM1.5G) offers 23.2 mA/cm² above the band gap of 1.67 eV, of which a film 500 nm thick on a mirror, with no reflection at its front, absorbs 15.8. With only the radiative loss of a perfect absorber with that gap, a film's efficiency would be 19.9%."]}, "run_times": {"this_property": ["HSE06 single point with band energies (12 atoms, 32 k-points, bands at 9 k-points): 17 s on 32 vCPUs (AMD EPYC).", "r²SCAN+rVV10 single point with independent-particle optics (12 atoms, 32 k-points, 140 bands, k·p interpolation between the k-points): 1.7 min on 4 vCPUs (Intel Xeon).", "r²SCAN+rVV10 single point with independent-particle optics (12 atoms, 32 k-points, 1 k-point for the optics, 22 empty bands): 47 s on 4 vCPUs (Intel Xeon).", "Together these used 19 vCPU-minutes."]}}